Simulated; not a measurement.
{"title": "the first reaction of Cl• near the Si–Si back bond of (*Ge)(*Si)SiCl₂, on Si(100)-(2×1), with one Cl on each dimer atom (after 1 Cl₂)", "sort": "an etchant's first reaction at a bond", "process": "chemical etching, by neutral molecules or atoms in a vacuum, with no ions, light or solvent", "equation": "the surface + Cl(g) → Cl (on the site's own Si49), with the surface's Ge48–Si49 parted", "notation": "A star marks an atom that is bound to the rest of the solid, a dot a dangling bond, and (g) one molecule or atom in the gas.", "surface": "Si(100)-(2×1), with one Cl on each dimer atom. Ge took the place of one of the Si atoms that bind the reacting atom to the solid. The surface had already been through (*Ge)(*Si)(*SiCl)SiCl + Cl₂(g) → (*Ge)(*Si)SiCl₂ + *SiCl₂. Each earlier step gave the lowest such product that a search found, whatever its barrier.", "molecules": ["Cl, chlorine atom"], "method": {"slab": "The slab was cut from the bulk crystal, with 7 atomic layers and an H-capped back. The lowest 2 layers and their H are held. For this record DFT relaxed all but the 32 held atoms of the slab's 82 (GeSi₅₅H₁₆Cl₁₀), in a periodic cell of 10.87 by 10.87 Å at 90° (1.18 nm²) that is 27.5 Å high. The cell's sides and the held atoms' places were set beforehand, with our DFT code, another plane-wave PAW code.", "dft": "Plane-wave PAW DFT in VASP 6.6.1, with a cutoff of 500 eV, a 2×2 mesh of k-points shifted from Γ by 0.5 and 0.5 of a step, Gaussian smearing of 0.01 eV and a dipole correction. Each gas is one molecule in a box, at the same cutoff. The PAW datasets are VASP's Cl_h, Ge_GW, H_GW and Si, whose projectors are applied in real space on slabs. Structures were converged on r²SCAN+rVV10's own forces, to 0.03 eV/Å unless a doubt says otherwise, by our optimiser, in which a learned potential only chooses the next point. Each energy is then a single point from a fresh start, with its total moment held at a whole number. Where a closed shell on a slab had orbitals that polarise easily, or a narrow gap, a start with opposed moments was tried too, and a triplet if that won, if the gap was narrow or, in r²SCAN+rVV10, if one atom had filled and empty levels close together. A molecule with a small gap was tried at other total moments. Other methods began from r²SCAN+rVV10's moments, and on a slab kept an open shell's total. The lowest state is given, and that search can miss a lower one. The values in HSE06-D3(BJ), rev-vdW-DF2 and RPBE are such single points on r²SCAN+rVV10's structures, and not those methods' own minima or saddles. RPBE has no dispersion term, so can put a state that dispersion binds, as it does a large adsorbed molecule, far too high. Short launches in RPBE start each run, seed its spins, and print the charges of r²SCAN+rVV10's orbitals, which they then hold still. Their energies and forces, of which VASP can warn, aren't used. HSE06's exact exchange is on VASP's coarser grid (PRECFOCK = Fast), which by an estimate puts about 1% of such cases off by 0.02 to 0.05 eV, or over 10% of a small value.", "search": "Paths were searched with the potential PET-MAD (PET-MAD-S 1.6, learned from r²SCAN without spin), with D3(BJ) added. From 2 choices of reacting atoms it relaxed 97 poses with the bonds half made, tried to climb from 5 of them to saddles, and drove the bonds from 10 other starts, and found 10 paths, repeats included. The choices were of these sorts: at the reacting atom; at its neighbour. 3 of the lowest paths were then tried in DFT. The record gives one that runs downhill from the gas if there is one, and otherwise the lowest, preferring those without side reactions. Each saddle has a negative curvature in DFT, and was followed down on both sides. A lower path, or another reaction altogether, may exist. Any barrier between the gas and the path's start wasn't searched for in DFT. Beside those counts, a second search from 23 new starts, with another learned potential, offered DFT two further paths. Paths that begin after some other reaction were refused.", "clusters": "A value “on a cluster” is the slab's in HSE06-D3(BJ), plus the named method's less HSE06-D3(BJ)'s on H15Cl4GeSi8, which is cut from each structure around the reacting atoms, with H on its 15 cut bonds. A gas is its own cluster. Those runs are PySCF's, all-electron and scalar-relativistic (X2C), with density fitting and no counterpoise correction. The functionals are in x2c-TZVPPall with added diffuse functions, and the VV10 and rVV10 terms are evaluated on densities that were converged without them. Whatever the cluster leaves out, such as most of a molecule's binding by dispersion, stays the hybrid's. As a test of the cut, the change from r²SCAN+rVV10 to HSE06-D3(BJ) in the reaction energy differs by 0.04 eV between cluster and slab, or 2% of that value. In six steps of deposition, ωB97M-V's values on a cluster lay a mean 0.07 eV (6%) from its values on the whole slab in our DFT code, mostly binding more, and 0.19 eV (25%) for one adsorption.", "zero_point_terms": "They are harmonic, from the vibrations of 6 atoms at and around the reacting bonds, with all the others held. DFT's are from central differences of 0.03 Å, which soften the turning of an X–H, so that a free H₂'s or HF's reads up to about 200i cm⁻¹. "}, "known_errors": ["For five abstractions of H from silanes and germane by H or Br atoms in the gas, whose measured activation energies are 0.03 to 0.22 eV, r²SCAN+rVV10 and HSE06-D3(BJ) gave no barrier, and CCSD(T) on r²SCAN+rVV10's paths was 67% too low, so all missed our mark. The highest step of one atom's removal didn't predict the measured activation energies of eight whole etches of Si and SiO₂, and missed our mark. Three of those, all by halogens or their atoms, had a stage for which no path to a stable product was found, and the other five were off by 0.8 eV on average (about 80%). These checks, and any counts of repeated searches, are from calculations in our DFT code, another code. The quickest 26 of 28 steps that were searched afresh in both codes had the same sort of outcome, though in one a search found only a part of the path. Their r²SCAN+rVV10 barriers and other energies differed by a mean 0.018 eV (under 2%), and by at most 0.05 eV but for two reaction energies (0.13 and 0.28 eV), whose searches probably found different products. The other 2 weren't compared.", "In a random 44 steps with a whole barrier, a harder search from another seed moved that by a mean 0.04 eV (3%), and lowered no highest saddle by over 0.05 eV, but in two it found only a barrier 0.3 or 0.5 eV (5 or 48%) higher. Of eight with a partial or stray path, it lowered one by 1.05 eV (75% of those barriers' mean). Of 11 with no barrier, it gave a saddle in one. ", "Energies are electronic ones, extrapolated to no smearing, with no zero-point, thermal or entropy terms and no spin–orbit coupling. They hold for this slab and coverage, and the slab's size wasn't varied for this case.", "A surface that earlier steps prepared may not be in its lowest form. ", "Only this bond was searched, so the etchant may react more easily at another. "], "doubts": ["Semilocal DFT spreads an unpaired electron too widely, which usually lowers a radical's barriers, and can remove them.", "Spin–orbit coupling is left out. It lowers a free halogen atom more than a bound one, so energies from the gas are too low, slightly for Cl and most for I.", "Some of these results are doubtful; see the notes after them."], "reacting_bonds": {"mechanism_searched": "A search for the cleavage of just this bond found no path from the whole etchant and surface. So this one asked only for the radical's binding to either of its atoms, and the equation tells what followed.", "how_the_search_began": "at the reacting atom", "bonds_to_form": ["Si49–Cl83"]}, "outcome": "One saddle was found on the path.", "values": [{"quantity": "barrier", "definition": "The energy of the saddle less that of the path's start.", "eV": {"r²SCAN+rVV10": 0.08, "HSE06-D3(BJ)": 0.15, "rev-vdW-DF2": 0.01, "RPBE": 0.33, "ωB97M-V on a cluster": 0.07}}, {"quantity": "saddle's energy from the gas", "definition": "The energy of the saddle less that of the reactants apart. It's negative where the saddle lies below the gas's level.", "eV": {"r²SCAN+rVV10": -0.34, "HSE06-D3(BJ)": -0.17, "rev-vdW-DF2": -0.56, "RPBE": 0.09, "ωB97M-V on a cluster": -0.12}}, {"quantity": "reverse barrier", "definition": "The energy of the saddle less that of the path's end.", "eV": {"r²SCAN+rVV10": 2.3, "HSE06-D3(BJ)": 2.41, "rev-vdW-DF2": 1.95, "RPBE": 1.97, "ωB97M-V on a cluster": 2.62}}, {"quantity": "adsorption energy", "definition": "The energy of the path's start less that of the reactants apart. It's negative where the gas binds, before it reacts. Only places near the reacting sites were searched.", "eV": {"r²SCAN+rVV10": -0.43, "HSE06-D3(BJ)": -0.32, "rev-vdW-DF2": -0.57, "RPBE": -0.24, "ωB97M-V on a cluster": -0.19}}, {"quantity": "reaction energy", "definition": "The energy of the path's end less that of the reactants apart. It's negative where the step releases energy. The product is the minimum in which this path ends, and may not be the lowest.", "eV": {"r²SCAN+rVV10": -2.64, "HSE06-D3(BJ)": -2.59, "rev-vdW-DF2": -2.51, "RPBE": -1.88, "ωB97M-V on a cluster": -2.74}}], "notes": ["Where two minima follow each other on the path, the saddle between them wasn't located. They can differ in conformation or in bonding.", "In the potential, 5 of the 10 paths that were found reached the product with no saddle.", "HSE06-D3(BJ)'s values, and any that build on them, are less sure for the saddle, where r²SCAN+rVV10's gap is under 0.3 eV, since exact exchange on so few k-points can open a false gap."], "states": {"about": "All of these are r²SCAN+rVV10's, unless a key names another method. An atom's number is its place in the cell, and a bonded neighbour is any atom within about 1.3 times the sum of the covalent radii, which at a saddle can be a mere contact. Energies count from the surface before the step, with any arriving gas far away. An imaginary wavenumber is from DFT's curvature along a direction that the optimiser's model gave, so its size is roughly a lower limit. An atom's moment is that within its Voronoi cell. A slab's gap and edges are those of the whole thin slab at its k-points, surface states and underside included, so they aren't the material's own. Those points omit Γ, so they can overstate even the slab's gap, and serve only to compare states. The dipole is the whole cell's, and is positive where its positive end is on top. Bader's charges are left out where their basins were doubtful, and on a slab with covalent bonds between like atoms, where their signs can mislead. Hirshfeld's are on another scale, and are usually several times smaller. ", "in_order": [{"state": "the surface before the step", "is": "a minimum", "bonded_neighbours_Å": {"Si49": "Cl81 2.08, Cl73 2.13, Si41 2.39, Ge48 2.48"}, "hirshfeld_charges_e": {"Si49": 0.21}, "gap_eV": {"r²SCAN+rVV10": 1.49, "HSE06-D3(BJ)": 1.93}, "band_edges_from_the_vacuum_eV": {"r²SCAN+rVV10": {"highest_filled": -6.11, "lowest_empty": -4.62}, "HSE06-D3(BJ)": {"highest_filled": -6.42, "lowest_empty": -4.49}}, "dipole_e_Å": -0.61}, {"state": "the arriving gas", "is": "an atom of Cl", "bonded_neighbours_Å": {"Cl83": "none"}, "hirshfeld_charges_e": {"Cl83": 0.0}, "moments_muB": {"molecule": 1.0, "Cl83": 1.0}}, {"state": "the path's start", "is": "a minimum", "energy_eV": -0.43, "lengths_Å": {"Si49–Cl83": 3.86}, "bonded_neighbours_Å": {"Si49": "Cl73 2.11, Cl81 2.11, Cl82 2.71, Si41 2.39, Ge48 2.49", "Cl83": "none"}, "hirshfeld_charges_e": {"Si49": 0.2, "Cl83": -0.19}, "moments_muB": {"cell": 1.0, "Cl83": 0.72, "Cl81": 0.19}, "gap_eV": {"r²SCAN+rVV10": 0.54, "HSE06-D3(BJ)": 1.1}, "dipole_e_Å": -0.97}, {"state": "intermediate 1", "is": "a minimum", "energy_eV": -0.39, "lengths_Å": {"Si49–Cl83": 4.03}}, {"state": "the saddle", "is": "a saddle", "energy_eV": -0.34, "lengths_Å": {"Si49–Cl83": 3.35}, "bonded_neighbours_Å": {"Si49": "Cl81 2.08, Cl73 2.14, Cl82 2.66, Si41 2.41, Ge48 2.52", "Cl83": "none"}, "hirshfeld_charges_e": {"Si49": 0.21, "Cl83": -0.2}, "moments_muB": {"cell": 1.0, "Cl83": 0.59, "Cl74": 0.17}, "gap_eV": {"r²SCAN+rVV10": 0.16, "HSE06-D3(BJ)": 0.59}, "dipole_e_Å": -0.83}, {"state": "the path's end", "is": "a minimum", "energy_eV": -2.64, "lengths_Å": {"Si49–Cl83": 2.05}, "bonded_neighbours_Å": {"Si49": "Cl73 2.04, Cl81 2.05, Cl83 2.05, Si41 2.39", "Cl83": "Si49 2.05"}, "hirshfeld_charges_e": {"Si49": 0.23, "Cl83": -0.08}, "moments_muB": {"cell": 1.0, "Ge48": 0.54}, "gap_eV": {"r²SCAN+rVV10": 0.8, "HSE06-D3(BJ)": 1.17}, "dipole_e_Å": -0.59, "other_bonds_since_the_reactants": "Ge48–Si49 parted"}]}, "structures": {"about": "Positions in Å of the reacting groups and the atoms that hold them, with the vacuum along +z. The minima and saddles are r²SCAN+rVV10's. The slab is periodic in its plane, so two bonded atoms may be printed a cell apart.", "the path's start": "Si41 4.20 6.70 13.76; Ge48 1.34 4.14 13.86; Si49 2.64 5.72 15.28; Cl73 2.52 7.70 16.00; Cl81 1.79 4.95 17.05; Cl82 4.61 4.16 16.29; Cl83 3.39 5.88 19.06", "the saddle": "Si41 4.20 6.72 13.82; Ge48 1.39 4.18 13.88; Si49 2.63 5.77 15.39; Cl73 2.52 7.83 15.95; Cl81 1.70 5.17 17.15; Cl82 4.01 3.63 16.14; Cl83 4.92 6.05 17.82", "the path's end": "Si41 4.15 6.82 13.96; Ge48 1.37 4.02 13.60; Si49 3.17 6.49 16.11; Cl73 2.84 8.47 16.48; Cl81 1.34 5.62 16.35; Cl82 3.68 3.63 15.81; Cl83 4.34 5.95 17.70"}, "notes_on_the_results": {"doubts": ["The layer is crowded, with a Cl of the reacting atom 3.01 Å from another atom's, and the energies include that strain or its relief.", "By the path's end, Ge48–Si49 parted too. The search didn't ask for that, and the energies include it."]}, "run_times": ["search for the lowest product with the learned potential PET-MAD and D3(BJ), 2 runs (82 to 83 atoms): 210 to 339 s each on 16 vCPUs (AMD EPYC).", "relaxations with the learned potential PET-MAD and D3(BJ) (82 atoms): 111 s on 8 vCPUs (AMD EPYC).", "search for the step's paths with the learned potential PET-MAD and D3(BJ), 2 runs (83 atoms): 1,130 to 1,455 s each on 16 vCPUs (AMD EPYC, Intel Xeon).", "starts for a second search with the learned potential PET-MAD and D3(BJ), 2 runs (83 atoms): 198 to 214 s each on 8 vCPUs (AMD EPYC).", "searches for saddles and their ends with a learned potential, and not DFT, 2 runs (83 atoms): 119 to 170 s each on one shared H100.", "single points on a second search's paths with the learned potential PET-MAD and D3(BJ) (83 atoms): 39 s on 4 vCPUs (AMD EPYC).", "single points of a molecule or a capped cluster in HSE06-D3(BJ), ωB97M-V, r²SCAN+rVV10, in a triple-zeta basis, in PySCF, 4 runs (27 to 28 atoms): 315 to 2,057 s each on 16 vCPUs (AMD EPYC, Intel Xeon).", "single points of a molecule or a capped cluster in HSE06-D3(BJ), ωB97M-V, r²SCAN+rVV10, in a triple-zeta basis, in PySCF (1 atoms): 7 s on 8 vCPUs (AMD EPYC).", "search for open lines to the bond with the learned potential PET-MAD and D3(BJ) (83 atoms): 749 s on 16 vCPUs (AMD EPYC).", "search for an intact product with the learned potential PET-MAD and D3(BJ) (83 atoms): 368 s on 16 vCPUs (AMD EPYC)."]}